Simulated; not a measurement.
{"formula": "Mn2RhS4", "space_group": "C2/m", "property": "relaxed structure and formation energy", "method": {"name": "r²SCAN", "program": "dft", "known_error": "On magnetic metals in our tests, it missed measured formation enthalpies by 0.08 eV per atom and volumes by 2% on average. Its competing phases and elements may have used any of our builds. Put on one zero, their energies agreed within 0.13 meV per atom in nine of ten, but about one magnetic run in fifty ended in another state."}, "notes": ["A learned potential took the relaxation's first steps, and DFT finished it. No distortion of lower symmetry was looked for, except any that an order of spins or orbitals brings, so the crystal may be unstable against one.", "The hull is built from a list of measured and predicted phases of these elements, in the same method. Most of those were relaxed by a learned potential and then loosely by DFT, which in a few left the potential's cell as it was.", "In our tests the cohesive energies of 22 transition metals missed by 0.4 eV per atom on average, and a compound carries its elements' errors in proportion.", "The states at the Fermi level are averaged over about 0.1 eV.", "A label such as S1 counts that element's sites, in the structure's order.", "Without a U, r²SCAN can turn an insulating sulfide or selenide with moments into a metal, as r²SCAN did GaV₄S₈ in our tests, though most such metals had no gap in HSE06 either.", "r²SCAN can give a metal moments that are too large, or that the real one lacks, and can choose the wrong order."], "values": {"formation_energy_eV_per_atom": -0.809, "energy_above_hull_meV_per_atom": 75, "cohesive_energy_eV_per_atom": 4.2, "band_gap_eV": 0.0, "states_at_fermi_level_per_eV_per_atom": 0.19, "unenhanced_sommerfeld_coefficient_mJ_per_K2_per_mol_of_atoms": 0.45, "density_g_per_cm3": 4.82, "volume_Å3_per_atom": 16.78, "magnetic_order": "antiferromagnetic", "kind_of_order_is_decided_in_this_method": true, "net_moment_μB_per_formula_unit": 0.0, "dimensions_of_bonding": 3, "is_polar": false, "nearest_neighbours_Å": {"Mn–S": 2.36, "Rh–S": 2.39}, "neighbours": {"Mn": "6 S at 2.36 to 2.64 Å and 1 Rh at 2.97 Å [MnS₆ octahedron, uneven bonds, angles 79 to 98°]", "Rh": "6 S (2 at 2.39 and 4 at 2.43 Å) and 2 Mn at 2.97 Å [RhS₆ octahedron, angles 85 to 95°]", "S1": "3 Mn (1 at 2.36 and 2 at 2.41 Å) and 1 Rh at 2.39 Å", "S2": "2 Rh at 2.43 Å and 3 Mn (1 at 2.46 and 2 at 2.64 Å)"}, "shortest_distances_of_other_pairs_Å": {"Mn–Mn": 3.18, "Rh–Rh": 3.58}, "lowest_mixture_of_other_formulas": [{"formula": "MnS", "space_group": "F-43m", "share_of_atoms": 0.571, "formation_energy_eV_per_atom": -1.12, "structure_is_from": "the Materials Project"}, {"formula": "RhS2", "space_group": "Pnma", "share_of_atoms": 0.429, "formation_energy_eV_per_atom": -0.568, "structure_is_by_analogy": true}], "energy_above_that_mixture_meV_per_atom": 75}, "structure": {"cell": {"a": 11.984, "b": 3.579, "c": 6.051, "beta": 115.14}, "sites": [["Mn", "4i", 0.2707, 0, 0.3037], ["Rh", "2a", 0, 0, 0], ["S", "4i", 0.1117, 0, 0.4352], ["S", "4i", 0.3668, 0, 0.016]], "relaxed_in": "r²SCAN", "before_relaxation": {"source": "a calculated one from the Alexandria database", "space_group": "C2/m", "cell": {"a": 12.268, "b": 3.398, "c": 5.832, "beta": 115.66}, "sites": [["Mn", "4i", 0.2605, 0, 0.2873], ["Rh", "2a", 0, 0, 0], ["S", "4i", 0.1202, 0, 0.4567], ["S", "4i", 0.3622, 0, 0.0199]]}}, "notes_on_the_results": {"notes": ["Through its 6 S, Mn shares a face with 1 Rh, edges with 6 Mn, and corners with 6 Rh. Through its 6 S, Rh shares faces with 2 Mn, edges with 2 Rh, and corners with 12 Mn.", "The formation energy is relative to antiferromagnetic δ-Mn (lower in r²SCAN than its usual form), fcc Rh and orthorhombic S₈.", "Another structure of this formula, one built by analogy with a form of Ni₂RhS₄, in space group Imma, lies 45 meV per atom below the crystal. That structure has a formation energy of −0.853 eV per atom and 18.3 Å³ per atom, and is listed with 14 atoms in its primitive cell. On its own mesh of k-points, that structure's gap is zero in r²SCAN (a full calculation may find another magnetic order, and a gap that differs by about 1 eV).", "The MnS in the mixture lies 45 meV per atom below its usual form, which is in space group Fm-3m (COD 9008675).", "It has no gap, as the valence and conduction bands overlap, by at least 0.28 eV."]}, "run_times": {"relaxation_and_ground_state": ["The learned potential PET-OMat, first guess at the structure, which DFT may not use (7 atoms): 13 s on 4 vCPUs (AMD EPYC).", "r²SCAN single point (7 atoms, 96 k-points, spin-polarised): 14 s on 4 vCPUs (AMD EPYC).", "r²SCAN single point, 16 runs (spin-polarised): from 7 s (7 atoms, 384 k-points, light settings) to 27 s (14 atoms, 432 k-points) on 16 vCPUs (AMD EPYC), summing to 3.2 min.", "r²SCAN relaxation, 4 runs (spin-polarised): from 12 s (7 atoms, 320 k-points, 3 steps) to 30 s (7 atoms, 384 k-points, 12 steps) on 16 vCPUs (AMD EPYC), summing to 88 s.", "r²SCAN single point with band energies, 2 runs (14 atoms, 432 k-points, spin-polarised): 21 s (bands at 24 k-points) and 45 s (bands at 239 k-points) on 16 vCPUs (AMD EPYC).", "Together these used 94 vCPU-minutes."]}}